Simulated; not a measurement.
{"formula": "BiRuSe", "space_group": "P2_1/c", "property": "point defect", "of": {"defect": "S on Se's site"}, "method": {"name": "HSE06 supercell at one k-point, with the atoms held where r²SCAN left them after a search in PBEsol, and corrected for its size", "program": "VASP 6.6.1, with our DFT code for the band gap and the permittivities, and pydefect 0.10.1 for the correction"}, "notes": ["Charges from +2 to −2 were calculated, in a supercell of 48 atoms whose images lie 9.7 Å apart. There, at one mean-value k-point, away from Γ, VASP relaxed 15 defect structures with PBEsol, and then, with r²SCAN, the best at each charge that the defect held. A relaxation stops, often at its first step in the second functional, once it is predicted to gain under 4 meV more in the first or 8 meV in the second, and that gain is counted. One that runs out of steps may have up to 50 meV left. The size correction (after Kumagai and Oba) uses a static permittivity of 35 to 39 by axis.", "An electron that might trap itself beside it wasn't sought. Only the nearest neighbours are listed, so longer bonds may be left out.", "The remaining notes are on the crystal's structure and ground state.", "Without spin–orbit coupling, the gap in r²SCAN of a compound of Pb, Bi or Po can be far wider than the real one, as it is in PbTe and Bi₂Te₃."], "structure": {"cell": {"a": 6.55, "b": 6.444, "c": 6.568, "beta": 113.34}, "sites": [["Bi", "4e", 0.145, 0.1375, 0.3749], ["Ru", "4e", 0.2966, 0.5123, 0.3024], ["Se", "4e", 0.3524, 0.6356, 0.6761]], "relaxed_in": "r²SCAN", "starting_structure": "a calculated one, made by putting other elements into a structure from the Materials Project or the Crystallography Open Database and relaxing it with the learned potential PET-OMat"}, "values": {"host_band_gap_eV": 0.94, "stable_charges": [0], "transition_levels": []}, "ground_state": {"method": "r²SCAN", "program": "our DFT code", "energy_above_hull_meV_per_atom": 0, "magnetic_order": "none"}, "notes_on_the_results": {"notes": ["VASP then ran HSE06 on two of the defect's structures and on the perfect cell, with the atoms held. Those are the states that were stable in r²SCAN or might become so, and the hybrid hasn't tested any other charge. The valence-band top is the perfect cell's highest level, moved by r²SCAN's step from its k-point to the true top, and the gap of 0.9 eV is HSE06's by our DFT code. These values leave out spin–orbit coupling, which narrows the ground state's gap by 0.05 eV.", "The defect is neutral at every Fermi level, with no level found in the gap. No positive state was found to be stable in the gap. No negative state was found to be stable in the gap.", "Counting from the valence-band top, the study from r²SCAN's energies, in the same gap, has no level in the gap.", "At a charge of 0, it has 3 Ru at 2.34 to 2.43 Å and 1 Bi at 2.81 Å, where Se had 3 Ru at 2.44 to 2.49 Å and 1 Bi at 2.84 Å.", "In HSE06 some of the charge is in a band at a charge of +2, so that state is left out."], "on_the_method": {"known_error": "This sort of defect wasn't checked systematically, but donors' levels deeper than 0.1 eV were 0.3 eV from measured ones on average, and anion vacancies' 0.5 eV."}}, "run_times": {"this_property": ["Our DFT code, r²SCAN single point (12 atoms, 40 k-points): 11 s on 4 vCPUs (AMD EPYC).", "Our DFT code, HSE06 single point with band energies (12 atoms, 64 k-points, bands at 6 k-points): 3.3 min on 16 vCPUs (AMD EPYC).", "Our DFT code, HSE06 single point (12 atoms, 64 k-points): 2.4 min on 16 vCPUs (AMD EPYC).", "Our DFT code, r²SCAN single point with band energies (12 atoms, 80 k-points, bands at 4 k-points): 16 s on 4 vCPUs (AMD EPYC).", "Our DFT code, r²SCAN DFPT Γ-point phonons, permittivity and Born charges with their ground state (12 atoms, 150 k-points, further k-points of its own for the field's response): 4.4 min on 16 vCPUs (AMD EPYC).", "pydefect, finite-size charge corrections, 14 runs: 2 to 3 s each on 4 vCPUs (AMD EPYC), summing to 29 s.", "Its runs, timed or not, include those on the perfect crystal, and the semilocal search for the defect's structures."]}}